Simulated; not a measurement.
{"formula": "Cs3Mn2Cl7", "space_group": "I4/mmm", "property": "magnetic ground state among collinear orders", "method": {"name": "r²SCAN+U+rVV10 (U = 1.7 eV on Mn)", "program": "dft", "known_error": "On oxides and halides with a U in our tests, it told rightly whether a magnet has a net moment or is an antiferromagnet in 158 of 184, missed measured ordered moments by 0.3 μB on average, and gave an order to 10 of 11 that really have none. Its competing phases and elements may have used any of our builds. Put on one zero, their energies agreed within 0.13 meV per atom in nine of ten, but about one magnetic run in fifty ended in another state."}, "notes": ["The moments are spins alone, and a site's is that within a sphere whose radius is about 0.4 of its atom's shortest bond.", "In our tests on five chlorides and bromides, the gap in r²SCAN with a U was up to 1.5 eV too narrow."], "caution": "Some of these results are doubtful; see the notes after them.", "values": {"magnetic_order": "antiferromagnetic", "kind_of_order_is_decided_in_this_method": true, "net_moment_μB_per_formula_unit": 0.0, "site_moments_μB": {"Mn": [4.46, -4.46]}, "list_of_orders": [{"order": "the ground state's order (spins opposed in all of the Mn–Mn pairs at 5.10 Å, all at 5.16 Å and half at 9.06 Å)", "energy_meV_per_magnetic_atom": -30}, {"order": "spins opposed in all of the Mn–Mn pairs at 5.10 Å, none at 5.16 Å and half at 9.06 Å", "energy_meV_per_magnetic_atom": -26}, {"order": "spins opposed in half of the Mn–Mn pairs at 5.10 Å, all at 5.16 Å and half at 9.06 Å", "energy_meV_per_magnetic_atom": -19.1}, {"order": "spins opposed in half of the Mn–Mn pairs at 5.10 Å, none at 5.16 Å and half at 9.06 Å", "energy_meV_per_magnetic_atom": -14.4}, {"order": "parallel spins", "energy_meV_per_magnetic_atom": 0}]}, "structure": {"cell": {"a": 5.101, "c": 26.945}, "sites": [["Cs", "2a", 0, 0, 0], ["Cs", "4e", 0, 0, 0.1829], ["Mn", "4e", 0, 0, 0.4043], ["Cl", "2b", 0, 0, 0.5], ["Cl", "4e", 0, 0, 0.3113], ["Cl", "8g", 0, 0.5, 0.0934]], "relaxed_in": "r²SCAN+U+rVV10 (U = 1.7 eV on Mn)", "starting_structure": "a calculated one from the Alexandria database"}, "ground_state": {"method": "r²SCAN+U+rVV10", "program": "dft", "energy_above_hull_meV_per_atom": 1}, "notes_on_the_results": {"notes": ["By their coarse meshes of k-points, the list's energies can be several meV off.", "Spins are opposed in all of the Mn–Mn pairs at 5.10 Å and in all at 5.16 Å. The pairs that Cl bridges at over 140° are Mn–Cl–Mn at 5.10 Å (177°) and 5.16 Å (180°), all opposed.", "This is the lowest state found from eight collinear starts. The list's distances and energies, per Mn, are from rougher runs with fewer k-points, on the structure relaxed from parallel spins. With the full k-points, and relaxed only where that promised a gain, this state lies 30 meV per Mn below parallel spins. Relaxing this order promised next to no gain, so its structure is the one to which the parallel start relaxed. The list leaves out further states, from −6.3 up."]}}